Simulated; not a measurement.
{"formula": "Bi(HSeO3)(SeO3)", "space_group": "Cc", "property": "one free layer's structure and bands, and the energy to peel it off the crystal", "method": {"name": "r²SCAN+rVV10", "program": "dft", "known_error": "In our tests its exfoliation energies lay within the wide scatter of measurements for three crystals and 35% under the one measurement for a fourth, the gaps of 11 monolayers were on average a fifth narrower than tunnelling spectra give on a substrate (which itself narrows them), and the ionisation energies of three dichalcogenides were within 0.15 eV of the usual values on a substrate, so that with the narrow gaps their affinities came out 0.4 to 0.6 eV too large, while wide-gap BN's ionisation energy was 1.5 eV too small."}, "notes": ["The layers touch through hydrogen atoms and may be held by hydrogen bonds, which hold none of the crystals in our tests.", "A layer's two faces differ, and the crystal's layers all point one way, so the free layer's energy includes that of the field across it, which the crystal lacks.", "Here k is in the reciprocal vectors of the layer's cell.", "The layer is polar, so its ionisation energies and affinities are for its lower face and then its upper one, by the heights in its structure.", "The layer's values leave out spin–orbit coupling, which can narrow a gap by up to about 1 eV, and move its edges, where they have Bi states.", "The shortest contact between the crystal's layers is H–O.", "The layer was relaxed with about 14 Å of vacuum between its images, keeping its symmetry, and wasn't tested for distortions or unstable vibrations. Its cell is converged to about 0.3% by its stress, with any steps made between relaxations in fixed cells.", "The space group and the ground state are the bulk crystal's, as are the sizes of the errors in the later notes, though their warnings about the method hold for the layer too.", "The remaining notes are on the crystal's structure and ground state.", "Without spin–orbit coupling, a wide gap in r²SCAN+rVV10 of an oxide of Bi is typically within about 10% of the measured edge of absorption.", "With spin–orbit coupling a gap in r²SCAN+rVV10 is usually too narrow, so it needn't be nearer the real one than the gap without."], "caution": "Some of these results are doubtful; see the notes after them.", "values": {"exfoliation_energy_meV_per_Å2": 32.3, "exfoliation_energy_meV_per_atom": 61, "exfoliation_energy_without_relaxing_the_layer_meV_per_Å2": 48.6, "layer_band_gap_eV": 4.27, "layer_gap_is_direct": false, "layer_least_direct_gap_eV": 4.42, "layer_valence_top_at": "a point near k = (0.3, 0.3)", "layer_conduction_bottom_at": "Γ", "layer_ionisation_energy_eV": [6.72, 6.04], "layer_electron_affinity_eV": [2.45, 1.78], "layer_step_in_vacuum_level_eV": 0.67, "layer_magnetic_order": "none", "layer_thickness_between_outermost_nuclei_Å": 6.07, "layer_strain_when_freed_percent": {"least": 0.1, "greatest": 2.0}, "layer_spacing_in_the_crystal_Å": 7.52, "shortest_contact_between_layers_Å": 1.71}, "structure": {"free_layer": {"layer_group_in_its_standard_setting": "p1", "cell": {"a": 4.419, "b": 4.402, "gamma": 99.57}, "columns": ["element", "x", "y", "height_Å"], "atoms": [["Bi", 0.8066, 0.2367, -1.172], ["H", 0.033, 0.7373, 3.036], ["Se", 0.3855, 0.6565, -3.036], ["Se", 0.2914, 0.7528, 1.052], ["O", 0.4597, 0.0436, -2.833], ["O", 0.9997, 0.5828, -2.824], ["O", 0.4843, 0.559, -1.412], ["O", 0.9418, 0.639, 0.371], ["O", 0.4014, 0.1022, 0.378], ["O", 0.1615, 0.9072, 2.593]], "relaxed_in": "r²SCAN+rVV10"}, "bulk_crystal": {"cell": {"a": 5.585, "b": 6.73, "c": 15.044, "beta": 90.17}, "sites": [["Bi", "4a", 0, 0.2058, 0], ["H", "4a", -0.0855, -0.1336, 0.7089], ["Se", "4a", 0.4789, 0.1176, 0.1334], ["Se", "4a", 0.4879, 0.2472, 0.8471], ["O", "4a", 0.2166, 0.153, 0.4047], ["O", "4a", 0.2423, 0.2562, 0.6289], ["O", "4a", 0.2517, 0.3504, 0.9012], ["O", "4a", 0.2737, 0.2976, 0.1124], ["O", "4a", 0.4689, 0.0258, 0.0249], ["O", "4a", 0.5017, 0.4244, 0.7607]], "relaxed_in": "r²SCAN+rVV10", "starting_structure": "a calculated one from the Materials Project"}}, "ground_state": {"method": "r²SCAN+rVV10", "program": "dft", "energy_above_hull_meV_per_atom": 7, "magnetic_order": "none"}, "notes_on_the_results": {"notes": ["Where the edges lie is less sure than the gap, since other valleys may come close.", "The layer's gap in HSE06 isn't given, since that is set up only for a layer with a gap of its own whose two faces' vacuum levels differ by under 0.5 eV.", "In the DFT code's r²SCAN+rVV10, with no dipole correction, the layer's gap is 3.72 eV with spin–orbit coupling and 4.27 eV without. Without the dipole correction, the field of the layer's images can move both these results, so neither can be set against the 4.27 eV that it has with that correction.", "The gap with spin–orbit coupling isn't given as a value, since its run lacks a dipole correction."]}, "run_times": {"this_property": ["r²SCAN+rVV10 single point, 6 runs (20 atoms, 72 k-points): 14 to 18 s each on 16 vCPUs (AMD EPYC), summing to 90 s.", "r²SCAN+rVV10 single point, 3 runs (10 atoms, cell with vacuum): from 18 s (25 k-points) to 22 s (36 k-points) on 4 vCPUs (AMD EPYC), summing to 58 s.", "r²SCAN+rVV10 relaxation in a fixed cell, 6 runs: from 14 s (10 atoms, 36 k-points, cell with vacuum, 6 steps) to 49 s (20 atoms, 72 k-points, 8 steps) on 16 vCPUs (AMD EPYC), summing to 2.3 min.", "r²SCAN+rVV10 single point with band energies, 4 runs (10 atoms, 25 k-points, cell with vacuum): from 10 s (bands at 29 k-points) to 21 s (bands at 91 k-points) on 16 vCPUs (AMD EPYC), summing to 62 s.", "r²SCAN+rVV10+SOC single point with band energies, 2 runs (10 atoms, 25 k-points, cell with vacuum): 18 s (bands at 15 k-points) and 20 s (with a search for the band edges over many further k-points) on 16 vCPUs (AMD EPYC).", "Together these used 92 vCPU-minutes."]}}